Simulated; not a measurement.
{"material": "amorphous Co₃₅Fe₃₀P₂₃Si₁₂", "nominal_atomic_percent": {"Co": 35.0, "Fe": 30.0, "P": 23.0, "Si": 12.0}, "how_its_cells_were_made": "The learned potential PET-OMat-S 1.0 cooled 4 melts of about 100 atoms (starting temperature 1500 to 1600 K) at 16 to 18 K/ps, with its pressure corrected to DFT's, to 45% of their starting temperature, and then to 300 K in a few ps. VASP, in r²SCAN at one k-point, with collinear spin from a ferromagnetic start, then relaxed each glass's atoms and volume at 0 K. So fast a quench leaves more disorder than a real glass has, and the composition may really crystallise or unmix.", "cell": "Number 4 of 4. One cell's values scatter about the glass's.", "atoms_in_the_cell": {"Co": 35, "Fe": 30, "P": 23, "Si": 12}, "structure": {"method": "A learned potential's quench, relaxed in r²SCAN by VASP.", "cubic_cell_side_angstrom": 10.413, "positions_angstrom": {"Co": [[2.13, 9.53, 6.39], [1.82, 5.02, 5.41], [3.69, 6.91, 4.64], [1.06, 7.29, 0.8], [7.01, 1.56, 9.93], [4.41, 5.54, 2.45], [7.63, 1.48, 4.84], [1.25, 10.36, 0.01], [4.82, 0.53, 9.07], [1.15, 3.58, 7.28], [2.38, 6.24, 9.15], [5.44, 6.73, 6.71], [6.79, 8.41, 1.04], [7.0, 6.46, 2.73], [5.92, 9.26, 7.4], [3.77, 8.33, 8.34], [2.41, 10.1, 2.2], [3.01, 2.73, 5.53], [6.24, 8.18, 4.64], [6.58, 3.91, 0.27], [4.61, 9.55, 1.19], [0.27, 4.26, 3.42], [9.15, 3.62, 7.99], [9.35, 0.78, 0.16], [7.19, 4.05, 4.27], [2.12, 3.97, 1.32], [3.25, 7.75, 2.18], [1.08, 7.43, 5.05], [6.49, 1.24, 7.32], [8.9, 0.61, 2.76], [4.48, 3.06, 1.78], [10.25, 9.15, 1.89], [9.14, 7.79, 8.23], [6.7, 7.26, 8.94], [3.21, 2.31, 8.36]], "Fe": [[2.17, 2.08, 3.11], [8.84, 7.81, 5.23], [0.84, 10.22, 4.12], [9.49, 3.79, 5.55], [6.28, 4.5, 8.11], [7.72, 9.7, 9.17], [8.3, 9.95, 6.77], [4.68, 4.67, 5.28], [1.31, 8.34, 8.64], [9.87, 6.83, 2.94], [6.36, 10.28, 3.05], [0.59, 2.03, 9.1], [4.72, 7.11, 0.13], [0.13, 4.38, 9.86], [8.0, 5.6, 6.59], [5.3, 2.3, 4.26], [8.81, 7.18, 0.76], [8.55, 4.65, 1.68], [10.37, 10.29, 8.2], [4.12, 4.53, 10.08], [4.18, 0.52, 6.56], [9.87, 1.53, 6.32], [10.26, 2.84, 1.41], [0.16, 5.88, 7.2], [8.35, 5.43, 9.31], [4.15, 9.56, 3.95], [3.41, 4.7, 7.35], [2.99, 1.52, 0.35], [1.96, 5.94, 3.15], [6.81, 2.13, 2.36]], "P": [[1.39, 8.25, 3.09], [7.45, 0.16, 1.09], [0.06, 6.54, 9.41], [5.53, 9.04, 9.67], [4.35, 0.97, 2.32], [2.16, 3.89, 9.34], [6.46, 6.0, 4.9], [5.07, 2.5, 10.01], [7.4, 7.8, 6.89], [9.97, 5.86, 4.93], [5.33, 7.93, 2.66], [6.22, 4.36, 2.38], [9.14, 10.22, 4.76], [3.18, 4.05, 3.61], [4.67, 6.15, 8.61], [0.29, 5.28, 1.51], [2.8, 0.67, 4.77], [6.11, 10.38, 5.42], [0.56, 0.84, 1.94], [8.59, 3.08, 10.19], [2.9, 6.0, 0.92], [6.74, 6.09, 0.46], [0.91, 2.75, 4.95]], "Si": [[7.44, 3.14, 6.47], [8.24, 8.58, 3.0], [4.9, 2.82, 6.86], [0.06, 8.68, 6.55], [2.61, 0.02, 8.62], [8.6, 1.42, 8.3], [8.91, 2.83, 3.42], [1.67, 1.33, 6.9], [9.87, 8.98, 10.1], [2.48, 6.91, 6.79], [4.24, 8.56, 6.09], [2.8, 8.74, 0.12]]}}, "density": {"method": "The volume that VASP's r²SCAN gave after the learned potential's quench.", "known_error": "Against 31 measured amorphous metals it was 3% high on average, and its root-mean-square error in a change was 9%.", "g_per_cm3": 7.04}}